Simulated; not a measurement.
{"formula": "Ge3SeS2", "space_group": "P2_1/m", "property": "spin–orbit splittings at the band edges", "method": {"name": "r²SCAN with spin–orbit coupling", "program": "dft", "known_error": "In our tests on 11 semiconductors with no atom heavier than tellurium, r²SCAN's split-off energies were typically 5% under the measured ones (in Carrier and Wei, arXiv:cond-mat/0403409), while its gaps are usually too narrow, and its spin splittings have had only one test against measurement (Sakano et al., arXiv:1205.3005)."}, "notes": ["The bands, and so the gap, were made self-consistent with spin–orbit coupling, with no atom moved.", "The crystal has an inversion, which with time reversal keeps every level twofold, so no band's spins are split.", "Coordinates of k are in the reciprocal axes of the conventional cell."], "caution": "The crystal's structure or ground state is in some doubt; see the notes after the results.", "structure": {"cell": {"a": 5.785, "b": 3.664, "c": 12.435, "beta": 98.87}, "sites": [["Ge", "2e", 0.1215, 0.25, 0.1519], ["Ge", "2e", 0.255, 0.25, 0.4931], ["Ge", "2e", 0.3393, 0.25, 0.8312], ["Se", "2e", 0.5227, 0.25, 0.2841], ["S", "2e", 0.7333, 0.25, 0.9491], ["S", "2e", 0.9478, 0.25, 0.6117]], "relaxed_in": "r²SCAN+rVV10", "starting_structure": "a calculated one from the Alexandria database"}, "values": {"r²SCAN_gap_without_the_coupling_eV": 0.62, "r²SCAN_gap_with_the_coupling_eV": 0.61, "valence_top_at": "zone-boundary point k = (0, 0, 0.5)", "conduction_bottom_at": "near k = (0.35, 0, −0.6)", "valence_spin_splitting_meV": 0, "valence_spin_splitting_coefficient_α_eV_Å": 0, "conduction_spin_splitting_meV": 0, "conduction_spin_splitting_coefficient_α_eV_Å": 0}, "ground_state": {"method": "r²SCAN+rVV10", "program": "dft", "energy_above_hull_meV_per_atom": 64, "magnetic_order": "none"}, "notes_on_the_results": {"notes": ["Without the coupling, neither edge is a threefold level that lies clear of the other bands, so no split-off energy is given.", "The remaining notes are on the crystal's structure and ground state.", "At its size, the gap in r²SCAN+rVV10 is typically 20 to 40% too narrow, by our tests, and can be under half the real one."]}, "run_times": {"this_property": ["r²SCAN single point, 2 runs (12 atoms): 9 s (40 k-points) and 20 s (144 k-points) on 4 vCPUs (AMD EPYC).", "r²SCAN single point with band energies (12 atoms, 100 k-points, bands at 148 k-points): 15 s on 16 vCPUs (AMD EPYC).", "r²SCAN single point with band energies, 2 runs (12 atoms, 100 k-points): 17 s (bands at 22 k-points) and 17 s (bands at 30 k-points) on 4 vCPUs (AMD EPYC).", "r²SCAN+SOC single point with band energies (12 atoms, 60 k-points, with a search for the band edges over many further k-points): 16 s on 16 vCPUs (AMD EPYC).", "Together these used 12 vCPU-minutes."]}}